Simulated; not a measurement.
{"formula": "Hf2As", "space_group": "Pnma", "property": "optical response and colour of a metal", "method": {"name": "r²SCAN", "program": "dft", "known_error": "In our tests on 21 metals, its reflectance near 633 nm missed the measured one by 4 percentage points in the median, but by 19 to 28 in copper, TiN and AuAl₂, and in an earlier test by 38 in VN."}, "notes": ["The spectrum is that of independent particles, without local fields or spin–orbit coupling. The free electrons' damping isn't calculated, but taken as 0.1 eV. The transitions between bands are smeared by 0.1 eV, and their lifetimes, which would smooth peaks and dips, are left out.", "A reflectance is a flat surface's at normal incidence, and the colour is that of its mirror reflection in daylight. They and ε are means over polarisations. The film is free-standing and has that mean ε, and the sunlight is AM1.5G. The sphere is far smaller than the wavelength, and a value for a range is a mean over photon energy.", "The lowest plasmon is taken as the first energy at which ε₁ rises through zero with an ε₂ under 2, or under 5 if that zero is sharp. The strongest peak of energy loss can lie far higher. Over 8 eV ε₁ often grazes zero, so the plasmon can be many eV wide, and another zero could have counted. Its energy hasn't been tested against measurement."], "caution": "The crystal's structure or ground state is in some doubt; see the notes after the results.", "structure": {"cell": {"a": 7.213, "b": 3.576, "c": 8.963}, "sites": [["Hf", "4c", 0.0187, 0.25, 0.168], ["Hf", "4c", 0.1478, 0.25, 0.5627], ["As", "4c", 0.2734, 0.25, 0.8492]], "relaxed_in": "r²SCAN", "starting_structure": "a calculated one from the Alexandria database"}, "values": {"unscreened_plasma_energy_of_free_electrons_eV": 3.21, "least_unscreened_plasma_energy_over_polarisations_eV": 2.19, "polarisation_of_plasmon_and_onset": "along b", "lowest_plasmon_eV": 19.17, "interband_onset_eV": null, "reflectance_percent": {"450 nm": 45, "550 nm": 49, "633 nm": 52, "650 nm": 52}, "permittivity_at_633_nm": {"ε1": 3.7, "ε2": 21}, "interband_ε2": {"0.5 eV": 38, "0.75 eV": 30, "1 eV": 27, "1.25 eV": 25, "1.5 eV": 27, "2 eV": 20, "3 eV": 14, "5 eV": 11}, "colour_CIELAB": {"L*": 76, "a*": 0, "b*": 4, "C*": 4}, "sunlight_absorbed_by_an_opaque_piece_percent": 47, "daylight_through_a_10_nm_film_percent": 24, "width_of_hyperbolic_range_eV": 0.0, "absorption_of_a_small_sphere_in_water_um2_per_um3": {"400 to 700 nm": 14, "700 to 1350 nm": 4.8}, "mean_interband_ε2_from_800_to_2500_nm": 28}, "ground_state": {"method": "r²SCAN", "program": "dft", "energy_above_hull_meV_per_atom": 37, "magnetic_order": "none"}, "notes_on_the_results": {"notes": ["The free electrons' plasma energy is 3.21 eV (2.2 along a, 4.2 along b and 2.9 along c). The plasmon is given for light polarised along b, where the crystal conducts best. That polarisation's ε₁ first rises through zero at 0.84 eV, but with an ε₂ of 25 that is too damped to count as a plasmon. The lowest zero that is sharp, or has little loss, is the plasmon at 19.17 eV.", "For light polarised along b, the ε₂ of the transitions between bands is already over 1 at 0.3 eV, the lowest energy that is looked at, so no onset is given. A clear window, in which it stays under 1 just above the plasmon, is looked for only where the plasmon lies under 5 eV.", "The absorption of a small sphere of it in water has no strong, clear peak between 0.5 and 5 eV, but rises to 43 μm² per μm³ by 5 eV. The sphere's plasmon needs ε₁ near −3.5 and a small ε₂.", "From 5.78 eV to 7.02 eV, ε₁ is negative for one polarisation and positive for another, and that is the widest of several such stretches. But to count as hyperbolic it has to be larger in size than ε₂ in both, and no such range is 0.05 eV wide. Within that stretch it comes nearest at 6.72 eV, where ε is −1.3 + 7.4i along a, −0.81 + 7.8i along b and 1.3 + 7.9i along c.", "The remaining notes are on the crystal's structure and ground state.", "The crystal lies 37 meV per atom above another structure of this formula, one from the Materials Project in space group Pnnm."]}, "run_times": {"this_property": ["r²SCAN single point with independent-particle optics (12 atoms, 280 k-points, 140-point k-mesh for the optics, 243 bands, k·p interpolation between the k-points): 3.0 min on 4 vCPUs (Intel Xeon)."]}}